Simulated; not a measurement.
{"formula": "V6O11", "space_group": "P-1", "property": "effective masses", "method": {"name": "r²SCAN+U without spin–orbit coupling or phonons, as the bare bands' conductivity masses, averaged over each edge's carriers at 300 K", "program": "The DFT code and BoltzTraP2 26.3.1"}, "notes": ["A carrier's mass is the harmonic mean over directions.", "The distance to the next band is the least at one k-point, among the states within 0.1 eV of the edge.", "A density-of-states mass is that of one band with both spins which would hold as many carriers.", "The moments are held in their order, which a real crystal may have lost at 300 K. Another order, even of nearly the same energy, can halve or double a heavy mass.", "These masses can depend strongly on the U, and with the same U two codes differed by a quarter in one of our tests. Real carriers in such a crystal may hop as small polarons, which are left out.", "Coordinates of k are in the reciprocal axes of the conventional cell.", "The remaining notes are on the crystal's structure and ground state.", "In our tests on oxides, the gap in r²SCAN with a U missed measured ones by 0.5 eV on average, and was about as often too wide as too narrow.", "r²SCAN+U can choose the wrong magnetic order, or give one to a crystal that really has none."], "caution": "Some of these results are doubtful; see the notes after them.", "values": {"electron_mass_mₑ": 5.3, "electron_masses_by_direction_mₑ": {"at 4° from b": 3.5, "at 29° from a": 4.6, "at 25° from the normal to the ab plane": 15}, "electron_density_of_states_mass_mₑ": 5.6, "effective_density_of_conduction_states_at_300_K_per_cm3": 3.3e+20, "conduction_bottom_at": "zone-boundary point k = (0.5, 0, 0.5)", "distance_to_the_next_conduction_band_of_its_spin_eV": 0.0, "distance_to_the_conduction_bottom_of_the_other_spin_eV": 0.81, "hole_mass_mₑ": 5.4, "hole_masses_by_direction_mₑ": {"at 14° from b": 2.8, "at 15° from the normal to the bc plane": 9.2, "at 4° from the normal to the ab plane": 12}, "hole_density_of_states_mass_mₑ": 5.0, "effective_density_of_valence_states_at_300_K_per_cm3": 2.8e+20, "valence_top_at": "near k = (0.39, 0.48, −0.12)", "distance_to_the_next_valence_band_of_its_spin_eV": 0.0, "distance_to_the_valence_top_of_the_other_spin_eV": 1.86}, "structure": {"cell": {"a": 5.477, "b": 6.959, "c": 9.631, "alpha": 89.2, "beta": 80.3, "gamma": 72.09}, "sites": [["V", "2i", 0.1773, 0.2991, 0.0697], ["V", "2i", 0.1919, 0.7963, 0.0646], ["V", "2i", 0.241, 0.3537, 0.4125], ["V", "2i", 0.2378, 0.8563, 0.4219], ["V", "2i", 0.2902, 0.9393, 0.7633], ["V", "2i", 0.2996, 0.4245, 0.7482], ["O", "2i", 0.009, 0.5945, 0.1093], ["O", "2i", 0.0617, 0.9167, 0.2453], ["O", "2i", 0.0943, 0.1408, 0.471], ["O", "2i", 0.1247, 0.4819, 0.6095], ["O", "2i", 0.1839, 0.6995, 0.8567], ["O", "2i", 0.2049, 0.0472, 0.9715], ["O", "2i", 0.3369, 0.2385, 0.2101], ["O", "2i", 0.366, 0.5771, 0.3457], ["O", "2i", 0.4053, 0.8041, 0.5721], ["O", "2i", 0.4426, 0.1433, 0.705], ["O", "2i", 0.4812, 0.3209, 0.935]], "relaxed_in": "r²SCAN+U (U = 1 eV on V)", "starting_structure": "a calculated one from the Materials Project"}, "ground_state": {"method": "r²SCAN+U", "program": "dft", "energy_above_hull_meV_per_atom": 0, "magnetic_order": "ferromagnetic"}, "notes_on_the_results": {"notes": ["HSE06 puts the conduction bottom near k = (0.4, 0.04, 0.25), so the electrons' masses may differ from these.", "HSE06 puts the valence top at zone-boundary point k = (0, 0.5, −0.5), so the holes' masses may differ from these.", "The gap of these bands, 0.39 eV, is well under HSE06's, 1.49, but HSE06 can overstate the gaps of such compounds, so either may be the nearer.", "The real crystal may be a metal, without these band edges.", "The remaining notes are on the crystal's structure and ground state.", "Learned potentials relaxed some other structures of this formula and put them higher, and DFT didn't calculate them, so one may still be lower."], "on_the_method": {"known_error": "We have no test on magnets or on bands as narrow as its electrons' and holes', whose masses depend strongly on the functional and the U, and whose real carriers often hop as small polarons."}}, "run_times": {"this_property": ["r²SCAN+U single point with band energies, 6 runs (34 atoms, 144 k-points, spin-polarised): from 70 s (bands at 1 k-point) to 7.1 min (bands at 273 k-points) on 16 vCPUs, summing to 27 min.", "BoltzTraP2, band interpolation and Boltzmann transport (34 atoms, 15 bands, 613 irreducible k-points): 11 s on 4 vCPUs (AMD EPYC).", "Together these used 7.2 vCPU-hours."]}}